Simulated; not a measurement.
{"formula": "RbLiBaF4", "space_group": "Cmcm", "property": "spin–orbit splittings at the band edges", "method": {"name": "r²SCAN with spin–orbit coupling", "program": "dft", "known_error": "In our tests on 11 semiconductors with no atom heavier than tellurium, r²SCAN's split-off energies were typically 5% under the measured ones (in Carrier and Wei, arXiv:cond-mat/0403409), while its gaps are usually too narrow, and its spin splittings have had only one test against measurement (Sakano et al., arXiv:1205.3005)."}, "notes": ["The bands, and so the gap, were made self-consistent with spin–orbit coupling, with no atom moved.", "The crystal has an inversion, which with time reversal keeps every level twofold, so no band's spins are split.", "Coordinates of k are in the reciprocal axes of the conventional cell.", "The remaining notes are on the crystal's structure and ground state.", "The gap of a halide in r²SCAN is typically 25 to 35% too narrow, by our tests."], "structure": {"cell": {"a": 5.595, "b": 14.134, "c": 5.564}, "sites": [["Rb", "4c", 0, 0.1042, 0.25], ["Li", "4c", 0, 0.7651, 0.25], ["Ba", "4c", 0, 0.3783, 0.25], ["F", "4c", 0, 0.5659, 0.25], ["F", "4c", 0, 0.904, 0.25], ["F", "8d", 0.25, 0.25, 0]], "relaxed_in": "r²SCAN", "starting_structure": "a calculated one from the Alexandria database"}, "values": {"r²SCAN_gap_without_the_coupling_eV": 7.54, "r²SCAN_gap_with_the_coupling_eV": 7.54, "valence_top_at": "zone-boundary point k = (0, 1, 0)", "conduction_bottom_at": "Γ", "valence_spin_splitting_meV": 0, "valence_spin_splitting_coefficient_α_eV_Å": 0, "conduction_spin_splitting_meV": 0, "conduction_spin_splitting_coefficient_α_eV_Å": 0}, "ground_state": {"method": "r²SCAN", "program": "dft", "energy_above_hull_meV_per_atom": 22, "magnetic_order": "none"}, "notes_on_the_results": {"notes": ["Without the coupling, neither edge is a threefold level that lies clear of the other bands, so no split-off energy is given."]}, "run_times": {"this_property": ["r²SCAN+SOC single point with band energies (14 atoms, 48 k-points, with a search for the band edges over many further k-points): 20 s on 16 vCPUs (Intel Xeon)."]}}